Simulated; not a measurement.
{"formula": "BaSeF6", "space_group": "R-3m", "property": "orbital make-up of the electronic states", "method": {"name": "r²SCAN, with Löwdin's projections of the states", "program": "our DFT code", "known_error": "In our tests on 61 crystals, our DFT code and VASP agreed within 0.05 eV on a centre and 1 point on a share nine times in ten, but another choice of orbitals often changes a share by 10 to 60% of itself, and typically moves a centre by 0.1 eV, or by 0.3 for an early metal's d and 0.7 for a metal's p."}, "notes": ["Our DFT code projects the states on free atoms' orbitals, made orthogonal by Löwdin's method, and our own script averages over energy, so counts and shares are approximate.", "A shell's centre is the mean energy of the middle 80% of its filled states, over all its element's atoms, and its marks are the means around their 10% and 90% points. Its count includes its share of the bonds, so a formally empty shell has one too.", "What a shell has below the lowest energy that is counted, as in the 2s bands of N, O and F, is left out, so its count can be short.", "Energies are from the valence-band top, and states are counted down to −12 eV, or −17 for Ba 5p. A shell may have gaps between its marks, so its centre is a mean and needn't be a level. Weight in a distant band can pull a mark far out, and the centre too.", "The shares of the highest filled and the lowest empty state are means over any states that are degenerate with them. Those within 0.3 eV can differ, since a flatter band nearby can outweigh that state.", "The rest of the states lies in shells that aren't named, such as most elements' outer s, or in no orbital, as between the atoms. Most metals' empty p shells aren't projected on, so their neighbours' counts and shares take in part of that weight.", "The empty d shell of Ba is projected on for the shares, and not for the counts.", "The d shell of Ba is wide enough to take in part of the neighbours' states, so its weight in the filled states can be too high.", "These states are calculated without spin–orbit coupling, which would split Ba 5p and Se 4p.", "The remaining notes are on the crystal's structure and ground state.", "The gap of a halide in r²SCAN is typically 25 to 35% too narrow, by our tests."], "structure": {"cell": {"a": 5.311, "c": 15.208}, "sites": [["Ba", "3a", 0, 0, 0], ["Se", "3b", 0, 0, 0.5], ["F", "18h", 0.1667, 0.8333, 0.4225]], "relaxed_in": "r²SCAN", "starting_structure": "a calculated one from the Alexandria database"}, "values": {"filled_shells": {"Ba 5p": {"electrons_per_atom": 6.0, "centre_eV": -11.46, "lower_mark_eV": -11.6, "upper_mark_eV": -11.3}, "Se 4p": {"electrons_per_atom": 1.6, "centre_eV": -6.69, "lower_mark_eV": -7.0, "upper_mark_eV": -6.4}, "F 2p": {"electrons_per_atom": 5.5, "centre_eV": -3.72, "lower_mark_eV": -6.0, "upper_mark_eV": -2.3}}, "shares_within_0.3_eV_of_the_valence_band_top_percent": {"F 2p": 75, "the rest": 25}, "shares_within_0.3_eV_of_the_conduction_band_bottom_percent": {"Se 4p": 54, "F 2p": 25, "Ba 5d": 12, "the rest": 9}, "shares_of_the_highest_filled_state_percent": {"F 2p": 75, "the rest": 24}, "shares_of_the_lowest_empty_state_percent": {"Se 4p": 49, "F 2p": 22, "Ba 5d": 18, "the rest": 10}}, "ground_state": {"method": "r²SCAN", "program": "our DFT code", "energy_above_hull_meV_per_atom": 139, "magnetic_order": "none"}, "notes_on_the_results": {"notes": ["The highest energy at which Ba 5p holds most of the states is −11.26 eV, and the next band begins 4.00 eV above that.", "The remaining notes are on the crystal's structure and ground state.", "Another structure of this formula, one from Alexandria in space group R-3m too but with its atoms arranged differently, lies 95 meV per atom below the crystal."]}, "run_times": {"this_property": ["Our DFT code, r²SCAN single point with density of states, 2 runs (8 atoms, 6×6×6 k-mesh, 13×13×13 k-mesh for the density of states): 8 to 10 s each on 16 vCPUs (AMD EPYC).", "Of these, the runs added for the analysis of the shells (methods run: r²SCAN) used 2.7 vCPU-minutes.", "Of these, the runs added for the analysis of the band edges (methods run: r²SCAN) used 2.1 vCPU-minutes.", "A calculation may also rest on runs that weren't added for it."]}}